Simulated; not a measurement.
{"formula": "GaN", "space_group": "P6_3mc", "property": "the optical frequencies, with the atoms that move in each", "method": {"name": "lattice dynamics at Γ, starting from the crystal as relaxed in revPBE+D3", "program": "our DFT code", "run_in": "revPBE+D3", "as_run": ["Our DFT code calculated the vibrations at Γ by perturbation theory in revPBE+D3, for the relaxed crystal."], "in_general": "The harmonic frequencies at the zone centre of the primitive cell are calculated in the ground state's own method and magnetic order, for a metal or an insulator. They leave out the longitudinal shift, anharmonicity and the rest of the zone, so they can't show that a crystal is stable. Against 15 or more crystals' measurements, r²SCAN's and HSE06's highest frequency was typically 2 or 3% off, more if soft. Our DFT code gives the force constants, or VASP the forces on displaced atoms, from which our own scripts take them. The scripts impose the crystal's symmetry and the acoustic sum rule, and find the modes."}, "notes": ["Our DFT code calculated the vibrations at Γ by perturbation theory in revPBE+D3, for the relaxed crystal."], "structure": {"cell": {"a": 3.192, "c": 5.203}, "sites": [["Ga", "2b", "1/3", "2/3", 0], ["N", "2b", "1/3", "2/3", 0.3766]], "relaxed_in": "revPBE+D3", "starting_structure": "a calculated one from the Materials Project"}, "values": {"lowest_optical_vibration_at_Γ_in_cm⁻¹": 134, "highest_vibration_at_Γ_without_the_longitudinal_shift_in_cm⁻¹": 680}, "notes_on_the_results": {"notes": ["Optical vibrations at Γ in cm⁻¹, each with the element that has the largest share of its kinetic energy: 134 (×2, 88% Ga), 328 (100% Ga), 524 (83% N), 546 (×2, 83% N), 556 (×2, 88% N), 680 (100% N). In a polar crystal these are the transverse frequencies.", "Each element's frequency in cm⁻¹, if one of its atoms moved in every primitive cell, all in step, with the other atoms held, as a root mean square over sites and directions: Ga 245 and N 538. That leaves out the forces between an atom and its own copies, the nearest 3.2 Å away, so an atom that moved alone could be far faster. The root mean square of all the frequencies at Γ, with the three acoustic ones as zero, is 418 cm⁻¹."]}, "run_times": {"this_calculation": ["Our DFT code, revPBE+D3 DFPT Γ-point phonons with their ground state (4 atoms, 405 k-points): 8 s on 4 vCPUs (Intel Xeon)."]}}